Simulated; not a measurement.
{"formula": "Tl2TeBr6", "space_group": "P4/mnc", "property": "phonon spectrum", "method": {"name": "harmonic phonons by finite displacements in r²SCAN+rVV10", "program": "Our DFT code for the forces and phonopy 4.13 for the interpolation, with our own scripts for the force constants and sums", "known_error": "In our tests of r²SCAN, 11 of 136 crystals with a measured structure had an imaginary mode, and in 7 crystals whose lowest mode was at 20i to 73i cm⁻¹, VASP's lay within 9 cm⁻¹ of it."}, "notes": ["The force constants are from frozen waves at 6 distinct wavevectors, on a superlattice that is at least 14 Å across.", "The LO–TO splitting is from Born charges and ε∞ found by perturbation theory in our DFT code with r²SCAN.", "The optical frequencies at Γ are without the shift of the longitudinal modes.", "The zone's boundary is listed only where a wave doubles the cell.", "The dispersion's lines are in the reciprocal axes of the conventional cell, and run from Γ up to the wave that doubles the primitive cell. A point with * is interpolated, which is least sure for the lowest branches, and can make a real mode imaginary. At ζ = 0 the longitudinal modes have their shift for that direction.", "A negative frequency is an imaginary one.", "The vibrations are calculated without spin–orbit coupling, which can shift them with such heavy atoms.", "The remaining notes are on the crystal's structure and ground state.", "Without spin–orbit coupling, the gap in r²SCAN+rVV10 of a halide of Tl or Pb is typically about 10% too narrow.", "With spin–orbit coupling a gap in r²SCAN+rVV10 is usually too narrow, so it needn't be nearer the real one than the gap without."], "caution": "Some of these results are doubtful; see the notes after them.", "structure": {"cell": {"a": 7.28, "c": 10.987}, "sites": [["Tl", "4d", 0, 0.5, 0.25], ["Te", "2a", 0, 0, 0], ["Br", "4e", 0, 0, 0.2476], ["Br", "8h", 0.2052, 0.3097, 0]], "relaxed_in": "r²SCAN+rVV10", "starting_structure": "a measured one from the Crystallography Open Database"}, "values": {"has_imaginary_modes": true, "most_imaginary_frequency_cm-1": -15, "most_imaginary_at": "Γ", "highest_frequency_cm-1": 217, "optical_frequencies_at_gamma_cm-1": [-15, -15, 13, 13, 19, 19, 21, 28, 30, 30, 33, 33, 33, 36, 36, 36, 52, 52, 55, 57, 57, 61, 64, 64, 65, 66, 75, 81, 81, 82, 85, 85, 90, 90, 90, 90, 90, 92, 97, 151, 153, 154, 161, 173, 179, 180, 180, 187, 187, 187, 189], "highest_longitudinal_frequency_at_gamma_cm-1": 217, "frequencies_at_zone_boundary_cm-1": {"Z": [7, 7, 7, 7, 21, 21, 21, 21, 28, 28, 29, 29, 30, 30, 30, 30, 40, 40, 40, 40, 50, 50, 61, 61, 61, 61, 63, 63, 70, 70, 83, 83, 83, 83, 87, 87, 90, 90, 90, 90, 95, 95, 154, 154, 156, 156, 176, 176, 184, 184, 184, 184, 204, 204], "X": [11, 11, 16, 16, 20, 20, 21, 21, 24, 24, 34, 34, 36, 36, 39, 39, 41, 41, 45, 45, 48, 48, 58, 58, 62, 62, 69, 69, 70, 70, 79, 79, 82, 82, 88, 88, 88, 88, 90, 90, 94, 94, 155, 155, 156, 156, 170, 170, 175, 175, 185, 185, 209, 209], "R": [12, 12, 17, 17, 17, 17, 23, 23, 24, 24, 30, 30, 32, 32, 38, 38, 43, 43, 45, 45, 56, 56, 57, 57, 60, 60, 69, 69, 73, 73, 77, 77, 83, 83, 84, 84, 86, 86, 91, 91, 97, 97, 156, 156, 156, 156, 170, 170, 173, 173, 175, 175, 217, 217], "M": [14, 14, 18, 18, 23, 23, 23, 23, 24, 24, 28, 28, 41, 41, 43, 43, 46, 46, 53, 53, 54, 54, 58, 58, 67, 67, 71, 71, 74, 74, 77, 77, 81, 81, 81, 81, 83, 83, 88, 88, 97, 97, 151, 151, 162, 162, 173, 173, 182, 182, 186, 186, 192, 192], "A": [14, 14, 18, 18, 18, 18, 18, 18, 26, 26, 38, 38, 41, 41, 41, 41, 47, 47, 49, 49, 49, 49, 57, 57, 70, 70, 73, 73, 73, 73, 81, 81, 81, 81, 81, 81, 85, 85, 89, 89, 89, 89, 155, 155, 157, 157, 173, 173, 186, 186, 189, 189, 189, 189]}, "dispersion_cm-1": {"(ζ, 0, 0)": {"ζ = 0": [-15, -15, 0, 0, 0, 13, 16, 19, 19, 21, 28, 30, 33, 33, 33, 36, 36, 36, 47, 52, 52, 55, 57, 57, 61, 64, 64, 65, 66, 75, 81, 81, 82, 85, 85, 89, 90, 90, 90, 92, 92, 97, 151, 153, 154, 161, 173, 179, 180, 181, 187, 187, 189, 217], "ζ = 1/4*": [-9, -2, 10, 14, 16, 17, 19, 19, 22, 25, 30, 30, 32, 34, 35, 37, 38, 45, 46, 47, 48, 55, 56, 59, 61, 62, 65, 67, 67, 73, 81, 82, 83, 83, 84, 87, 88, 89, 90, 91, 93, 96, 153, 154, 154, 158, 172, 175, 179, 180, 186, 187, 194, 216], "ζ = 1/2": [11, 11, 16, 16, 20, 20, 21, 21, 24, 24, 34, 34, 36, 36, 39, 39, 41, 41, 45, 45, 48, 48, 58, 58, 62, 62, 69, 69, 70, 70, 79, 79, 82, 82, 88, 88, 88, 88, 90, 90, 94, 94, 155, 155, 156, 156, 170, 170, 175, 175, 185, 185, 209, 209]}, "(ζ, ζ, 0)": {"ζ = 0": [-15, -15, 0, 0, 0, 13, 16, 19, 19, 21, 28, 30, 33, 33, 33, 36, 36, 36, 47, 52, 52, 55, 57, 57, 61, 64, 64, 65, 66, 75, 81, 81, 82, 85, 85, 89, 90, 90, 90, 92, 92, 97, 151, 153, 154, 161, 173, 179, 180, 181, 187, 187, 189, 217], "ζ = 1/4*": [6, 9, 14, 17, 18, 18, 21, 22, 24, 29, 32, 32, 33, 38, 39, 39, 42, 43, 44, 46, 53, 53, 56, 59, 64, 64, 68, 68, 68, 70, 79, 82, 83, 84, 85, 86, 88, 89, 89, 90, 92, 93, 151, 153, 156, 158, 172, 177, 184, 186, 186, 186, 190, 206], "ζ = 1/2": [14, 14, 18, 18, 23, 23, 23, 23, 24, 24, 28, 28, 41, 41, 43, 43, 46, 46, 53, 53, 54, 54, 58, 58, 67, 67, 71, 71, 74, 74, 77, 77, 81, 81, 81, 81, 83, 83, 88, 88, 97, 97, 151, 151, 162, 162, 173, 173, 182, 182, 186, 186, 192, 192]}, "(0, 0, ζ)": {"ζ = 0": [-15, -15, 0, 0, 0, 13, 13, 19, 19, 21, 28, 30, 30, 33, 33, 33, 36, 36, 52, 52, 55, 56, 57, 57, 61, 64, 64, 65, 66, 75, 81, 81, 82, 85, 85, 90, 90, 90, 90, 91, 92, 97, 151, 153, 154, 161, 173, 179, 180, 180, 187, 187, 189, 215], "ζ = 1/4*": [-10, -10, 8, 8, 15, 15, 17, 20, 20, 23, 29, 30, 30, 31, 32, 32, 36, 36, 47, 47, 51, 56, 59, 59, 60, 63, 63, 65, 67, 74, 81, 81, 83, 85, 85, 90, 90, 90, 91, 91, 93, 97, 152, 153, 154, 160, 174, 178, 181, 181, 186, 186, 195, 212], "ζ = 1/2": [7, 7, 7, 7, 21, 21, 21, 21, 28, 28, 29, 29, 30, 30, 30, 30, 40, 40, 40, 40, 50, 50, 61, 61, 61, 61, 63, 63, 70, 70, 83, 83, 83, 83, 87, 87, 90, 90, 90, 90, 95, 95, 154, 154, 156, 156, 176, 176, 184, 184, 184, 184, 204, 204]}}, "density_of_states": {"bin_width_cm-1": 20, "percent_of_modes": [10, 18, 16, 13, 20, 0, 0, 7, 7, 5, 3], "percent_imaginary": 0.5}, "mean_frequency_cm-1": null, "zero_point_energy_meV_per_atom": null, "vibrational_entropy_J_per_K_mol_atoms": null, "isochoric_heat_capacity_J_per_K_mol_atoms": null}, "ground_state": {"method": "r²SCAN+rVV10", "program": "our DFT code", "energy_above_hull_meV_per_atom": 0, "magnetic_order": "none"}, "notes_on_the_results": {"notes": ["There are imaginary modes at 1 of the 6 wavevectors that were calculated. The lowest calculated mode is 15i cm⁻¹ at Γ. It has 50% of its kinetic energy on Br and 50% on Tl. Br moves furthest. So the crystal would probably distort at 0 K, unless zero-point motion prevents it. Heat can make such a structure stable, which harmonic phonons can't show.", "The sums over the modes don't count as values, since they need every mode to be real. With every imaginary mode, which is 0.5% of all, taken as a real one of the same size, the sums over the zone give a mean frequency of 80 cm⁻¹, a zero-point energy of 14.9 meV per atom, and at 298 K an entropy of 55.9 and a heat capacity of 24.5 J/(K·mol of atoms). The lowest gap in the spectrum runs from 97 to 151 cm⁻¹."]}, "run_times": {"this_property": ["Our DFT code, r²SCAN+rVV10 single point (18 atoms, 64 k-points): 29 s on 4 vCPUs (AMD EPYC).", "Our DFT code, r²SCAN+rVV10 single point, 39 runs: from 14 s (18 atoms, 64 k-points) to 50 s (36 atoms, 32 k-points) on 16 vCPUs (AMD EPYC), summing to 21 min.", "Our DFT code, r²SCAN DFPT permittivity and Born charges with their ground state (18 atoms, 36 k-points, further k-points of its own for the field's response): 39 s on 16 vCPUs (Intel Xeon).", "phonopy, phonon spectrum and thermal properties from given force constants (18 atoms): 2 s on 4 vCPUs (AMD EPYC).", "phonopy, phonon density of states from given force constants (18 atoms): 2 s on 4 vCPUs (AMD EPYC).", "phonopy, phonon dispersion from given force constants (18 atoms): 2 s on 4 vCPUs (AMD EPYC).", "Together these used 5.9 vCPU-hours."]}}